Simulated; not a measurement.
{"material": "amorphous SiO₂/largely crystalline HfO₂ with an oxide layer of 75% Ga and 25% W", "family": "dipole layers between amorphous silica and largely crystalline hafnia", "design": {"dopant": "W", "codopant": "Ga", "share": 75}, "added_cations_1e14_per_cm2": {"Ga": 5.44, "W": 1.81}, "method": "Learned potentials made this structure. NEP89 quenched the two films, and PET-MAD relaxed them, and then, with every mass set to 25 u, melted the middle of the stack at 5000 K, held it at 3200 K for 4.5 ps, cooled it to 1400 K in 9 ps and then to 100 K, and relaxed it. r²SCAN at 500 eV (PAW, Γ point, dipole correction) then relaxed it for up to 12 steps, towards 0.12 eV/Å. Atoms tagged 0 stayed where the potentials put them, and those tagged 2 moved as one body. The undoped stacks' and crystalline oxides' values were calculated beforehand in the DFT code, with the same PAW files. A threshold shift is the vacuum step of a blank, which is the same stack with a layer of HfO₂, less this stack's.", "check_against_measurements": "This method missed its check: for six elements, differences between mean shifts were 0.32 V off, where 0.25 was allowed and predicting no change gives 0.44. That supports a large change's direction, and not its size. The other quantities are unchecked. No measured shift was compared for Ga. No measured shift was compared for W.", "limits": "There is no silicon channel, gate metal or fixed charge, and the layer was put at the interface by hand. The potentials have no explicit long-range electrostatics. PET-MAD's energies favour large dipoles more than r²SCAN's do, so it probably exaggerates differences between layers. The slab's free faces can set its gap. The melt's height is fixed by an assumed volume for each oxide, which the added thickness mostly repeats.", "note": "This is one small glass. Its step scatters from glass to glass by 0.6 to 1.2 V, depending on the layer, so only the mean of many is a prediction. A state's shares are as the DFT code divides it among the atoms, and another division would give other shares.", "zero_of_the_shifts": "The blank only adds HfO₂ to HfO₂, which should shift nothing, yet its vacuum step lies 0.26 ± 0.05 V from that of the stack with no layer, for an unknown cause. So the zero of these shifts is unsure by about that much, and those from the blank were mostly more negative than the measured ones.", "threshold_shift_of_all_cells_V": {"mean": 0.185, "standard_error": 0.071, "cells": 127, "mean_from_the_stack_with_no_layer": 0.453}, "r2SCAN": {"vacuum_step_hafnia_less_silica_eV": -1.656, "slab_gap_eV": 2.644, "highest_filled_state_shares": {"O": 0.95, "Si": 0.01, "Hf": 0.0, "Ga": 0.04, "W": 0.0}, "lowest_empty_state_shares": {"O": 0.41, "Si": 0.0, "Hf": 0.05, "Ga": 0.05, "W": 0.48}, "threshold_shift_V": 0.629, "largest_force_left_eV_per_angstrom": 0.902, "dopants": {"Ga": {"effective_coordination_number": 3.85, "oxygen_bond_angstrom": 1.843, "share_of_its_oxygens_on_Si": 0.45, "share_of_its_oxygens_on_Hf": 0.55}, "W": {"effective_coordination_number": 4.65, "oxygen_bond_angstrom": 1.848, "share_of_its_oxygens_on_Si": 0.0, "share_of_its_oxygens_on_Hf": 0.7}}, "Si_O_Si_bridges": 43, "oxygens_on_one_Si": 11, "O_O_bonds": 0}, "structure_from_the_learned_potentials": {"cell_angstrom": [10.5, 10.5, 29.0], "elements": "O Si O Si O O O O O O Si O Si O O O O Si O Si O O O Si O O Si O O O O Si Si Si O O Si O Si O O O O O O O Si Si Si O Si O Si Si O Si O O O O Si O Si Si O O O O O O Si O O Hf O O O O O O O Hf O O Hf O O Hf Hf Hf Hf O O O O O Hf O O O O O Hf O Hf Hf Hf O Hf O Hf Hf O O O Hf O Hf Hf O O O O Hf O O O O O O Hf O O Hf O O Hf O O Hf Hf O O O O Ga O O Ga O O Ga O W O Ga O O O Ga W O O O O O Ga", "tags": "10001100010110110101101110011001111100011100111000100111100001000000010011211212221112221112221121211221212112211211211221221222211222112112221111111111111111111111111", "positions_angstrom": [[1.172, 2.652, 10.52], [8.499, 0.38, 6.476], [6.005, 5.307, 8.069], [9.253, 5.872, 7.011], [6.863, 2.346, 12.136], [7.102, 3.579, 9.783], [2.183, 1.842, 8.257], [8.112, 10.235, 7.92], [0.698, 2.908, 6.337], [7.112, 6.951, 10.261], [9.8, 2.844, 7.184], [9.333, 5.644, 10.532], [0.964, 1.582, 9.293], [5.594, 0.103, 7.45], [3.458, 3.094, 12.304], [9.112, 2.2, 11.037], [1.512, 9.627, 7.926], [6.282, 8.202, 10.929], [10.091, 1.973, 8.52], [8.701, 6.991, 9.86], [4.599, 4.201, 10.116], [7.318, 10.379, 5.464], [6.119, 9.189, 9.62], [4.231, 4.366, 11.738], [6.934, 1.054, 9.746], [7.854, 5.862, 6.179], [1.434, 7.113, 6.162], [2.97, 8.147, 13.492], [2.638, 8.572, 9.901], [1.994, 0.681, 5.897], [9.397, 4.352, 7.55], [1.93, 9.685, 10.89], [2.142, 8.719, 14.758], [0.01, 2.628, 11.736], [9.914, 6.575, 12.966], [4.872, 7.739, 11.612], [5.011, 2.874, 6.262], [5.503, 6.865, 5.961], [4.252, 7.87, 5.969], [8.07, 4.702, 12.716], [3.084, 0.172, 11.475], [0.896, 0.177, 10.06], [9.069, 6.907, 8.275], [4.816, 9.271, 5.253], [9.37, 8.3, 10.488], [3.424, 5.738, 12.153], [6.876, 3.682, 13.068], [2.5, 8.381, 8.318], [2.096, 2.129, 6.653], [8.59, 2.023, 6.454], [4.06, 7.076, 12.853], [5.71, 4.23, 5.68], [5.738, 3.947, 8.945], [9.435, 5.282, 12.085], [6.993, 3.28, 14.671], [7.52, 2.251, 10.64], [0.031, 4.132, 12.291], [1.685, 7.072, 7.782], [0.053, 6.23, 6.044], [9.991, 10.393, 6.17], [1.025, 9.971, 6.396], [5.554, 4.493, 12.674], [6.66, 10.376, 8.632], [6.28, 5.552, 6.468], [3.852, 8.416, 7.436], [5.303, 1.534, 5.38], [3.381, 3.003, 6.227], [5.571, 2.79, 7.806], [1.128, 8.597, 5.567], [0.883, 7.75, 15.28], [5.718, 0.02, 5.827], [2.946, 6.941, 5.476], [9.364, 6.27, 17.058], [0.834, 0.789, 16.586], [6.443, 9.229, 21.927], [9.592, 4.322, 15.152], [0.855, 9.349, 17.631], [6.441, 3.982, 21.928], [5.543, 1.051, 15.788], [8.194, 3.656, 23.739], [8.193, 8.907, 23.74], [4.691, 5.096, 22.222], [2.87, 3.902, 18.445], [10.184, 0.959, 18.427], [9.806, 2.343, 19.75], [9.942, 9.23, 21.924], [1.2, 1.214, 23.687], [8.192, 10.345, 22.214], [8.747, 3.182, 16.392], [3.023, 2.316, 19.677], [6.48, 4.243, 19.263], [9.945, 1.255, 21.732], [4.694, 1.214, 23.686], [2.939, 3.983, 21.929], [3.997, 3.574, 15.678], [8.156, 7.1, 14.977], [4.694, 10.344, 22.214], [5.13, 2.595, 19.522], [1.19, 3.654, 23.747], [1.34, 5.938, 17.716], [1.728, 10.255, 15.067], [6.442, 6.506, 21.737], [2.942, 7.76, 23.318], [8.154, 5.207, 19.922], [2.942, 2.507, 23.314], [4.829, 7.168, 16.118], [9.943, 2.509, 23.315], [6.748, 3.641, 17.292], [9.931, 9.553, 19.272], [1.188, 8.907, 23.741], [1.192, 5.094, 22.221], [9.955, 5.74, 19.006], [4.658, 10.45, 20.082], [2.945, 1.26, 21.726], [8.239, 10.429, 20.088], [10.02, 6.22, 15.0], [4.688, 3.654, 23.742], [2.944, 5.824, 19.303], [2.985, 9.678, 19.268], [9.945, 3.979, 21.928], [8.185, 1.217, 23.684], [1.161, 5.36, 20.122], [1.198, 6.466, 23.69], [1.191, 10.346, 22.213], [6.324, 6.658, 17.308], [2.947, 6.51, 21.734], [2.941, 9.234, 21.932], [9.942, 6.506, 21.737], [8.194, 6.466, 23.692], [5.035, 9.37, 17.612], [6.482, 1.047, 19.68], [6.44, 1.256, 21.728], [4.694, 8.904, 23.74], [6.443, 7.758, 23.319], [7.72, 2.655, 19.846], [7.928, 9.17, 17.234], [9.943, 7.762, 23.316], [4.772, 5.198, 19.992], [9.701, 7.666, 19.212], [6.44, 2.509, 23.312], [8.194, 5.096, 22.219], [4.692, 6.463, 23.696], [1.221, 9.964, 20.166], [1.173, 2.662, 20.17], [7.083, 8.79, 12.192], [1.593, 7.696, 17.162], [6.257, 8.982, 15.192], [4.906, 6.694, 14.223], [2.427, 1.702, 12.087], [9.653, 3.702, 18.177], [3.103, 8.307, 16.087], [9.863, 8.629, 12.193], [1.656, 5.148, 15.221], [6.32, 10.126, 16.684], [3.765, 5.779, 17.092], [7.914, 7.36, 16.836], [9.227, 9.333, 13.706], [2.689, 0.907, 18.297], [1.573, 2.722, 16.507], [5.676, 2.893, 15.913], [2.532, 4.284, 16.473], [0.742, 1.671, 12.8], [7.053, 0.935, 17.772], [9.617, 1.498, 15.94], [1.098, 9.008, 12.06], [2.888, 7.782, 18.786], [7.617, 8.568, 13.904]]}, "structure_after_r2SCAN": {"cell_angstrom": [10.5, 10.5, 29.0], "elements": "O Si O Si O O O O O O Si O Si O O O O Si O Si O O O Si O O Si O O O O Si Si Si O O Si O Si O O O O O O O Si Si Si O Si O Si Si O Si O O O O Si O Si Si O O O O O O Si O O Hf O O O O O O O Hf O O Hf O O Hf Hf Hf Hf O O O O O Hf O O O O O Hf O Hf Hf Hf O Hf O Hf Hf O O O Hf O Hf Hf O O O O Hf O O O O O O Hf O O Hf O O Hf O O Hf Hf O O O O Ga O O Ga O O Ga O W O Ga O O O Ga W O O O O O Ga", "tags": "10001100010110110101101110011001111100011100111000100111100001000000010011211212221112221112221121211221212112211211211221221222211222112112221111111111111111111111111", "positions_angstrom": [[1.202, 2.719, 10.5], [8.499, 0.38, 6.476], [6.005, 5.307, 8.069], [9.253, 5.872, 7.011], [6.921, 2.362, 12.071], [7.119, 3.564, 9.742], [2.183, 1.842, 8.257], [8.112, 10.235, 7.92], [0.698, 2.908, 6.337], [7.356, 6.982, 10.309], [9.8, 2.844, 7.184], [9.604, 5.704, 10.429], [0.975, 1.631, 9.31], [5.594, 0.103, 7.45], [3.49, 3.019, 12.333], [9.164, 2.285, 10.991], [1.512, 9.627, 7.926], [6.314, 8.154, 10.738], [10.091, 1.973, 8.52], [8.906, 7.049, 9.85], [4.558, 4.114, 10.063], [7.318, 10.379, 5.464], [6.124, 9.081, 9.426], [4.191, 4.281, 11.67], [6.953, 0.999, 9.786], [7.854, 5.862, 6.179], [1.434, 7.113, 6.162], [3.154, 8.206, 13.014], [2.521, 8.548, 9.943], [1.994, 0.681, 5.897], [9.397, 4.352, 7.55], [1.974, 9.758, 10.913], [2.112, 9.004, 14.009], [0.059, 2.738, 11.691], [9.884, 6.773, 12.799], [4.936, 7.451, 11.197], [5.011, 2.874, 6.262], [5.503, 6.865, 5.961], [4.252, 7.87, 5.969], [8.083, 4.834, 12.427], [3.156, 0.217, 11.449], [0.92, 0.221, 10.106], [9.069, 6.907, 8.275], [4.816, 9.271, 5.253], [9.613, 8.373, 10.417], [3.369, 5.649, 12.032], [6.947, 3.789, 12.838], [2.5, 8.381, 8.318], [2.096, 2.129, 6.653], [8.59, 2.023, 6.454], [4.13, 7.009, 12.522], [5.71, 4.23, 5.68], [5.738, 3.947, 8.945], [9.53, 5.386, 11.991], [7.108, 3.458, 14.438], [7.576, 2.246, 10.585], [0.086, 4.225, 12.294], [1.685, 7.072, 7.782], [0.053, 6.23, 6.044], [9.991, 10.393, 6.17], [1.025, 9.971, 6.396], [5.564, 4.506, 12.509], [6.66, 10.376, 8.632], [6.28, 5.552, 6.468], [3.852, 8.416, 7.436], [5.303, 1.534, 5.38], [3.381, 3.003, 6.227], [5.571, 2.79, 7.806], [1.128, 8.597, 5.567], [0.862, 8.143, 14.736], [5.718, 0.02, 5.827], [2.946, 6.941, 5.476], [9.23, 6.676, 16.742], [0.928, 1.143, 15.937], [6.53, 9.674, 21.36], [9.579, 4.654, 14.856], [0.923, 9.8, 17.049], [6.527, 4.428, 21.362], [5.362, 1.444, 15.342], [8.28, 4.101, 23.172], [8.279, 9.353, 23.173], [4.777, 5.542, 21.655], [2.862, 4.3, 17.902], [10.288, 1.425, 17.864], [9.923, 2.795, 19.202], [10.028, 9.676, 21.357], [1.286, 1.659, 23.12], [8.278, 10.79, 21.647], [8.752, 3.427, 16.01], [3.107, 2.711, 19.125], [6.522, 4.739, 18.778], [10.031, 1.701, 21.166], [4.78, 1.659, 23.119], [3.026, 4.429, 21.362], [4.053, 4.029, 15.189], [8.11, 7.423, 14.671], [4.78, 10.789, 21.648], [5.199, 3.073, 19.001], [1.277, 4.099, 23.18], [1.255, 6.368, 17.093], [1.926, 10.596, 14.426], [6.529, 6.952, 21.17], [3.028, 8.205, 22.752], [8.215, 5.677, 19.444], [3.028, 2.952, 22.747], [4.816, 7.525, 15.633], [10.029, 2.955, 22.748], [6.738, 4.098, 16.87], [10.082, 10.048, 18.756], [1.274, 9.352, 23.174], [1.278, 5.54, 21.655], [10.006, 6.222, 18.597], [4.71, 10.964, 19.527], [3.031, 1.706, 21.16], [8.334, 10.9, 19.523], [10.048, 6.536, 14.848], [4.774, 4.099, 23.176], [3.008, 6.243, 18.709], [3.133, 10.114, 18.614], [10.032, 4.424, 21.361], [8.272, 1.662, 23.117], [1.258, 5.801, 19.57], [1.285, 6.912, 23.124], [1.277, 10.792, 21.647], [6.209, 7.074, 16.998], [3.033, 6.955, 21.168], [3.027, 9.68, 21.365], [10.028, 6.951, 21.17], [8.28, 6.911, 23.126], [4.91, 9.843, 17.197], [6.595, 1.537, 19.107], [6.527, 1.702, 21.161], [4.78, 9.349, 23.173], [6.53, 8.203, 22.752], [7.808, 3.115, 19.288], [7.768, 9.593, 16.744], [10.029, 8.208, 22.749], [4.8, 5.657, 19.46], [9.853, 8.168, 18.676], [6.527, 2.954, 22.745], [8.28, 5.541, 21.652], [4.779, 6.909, 23.13], [1.374, 10.435, 19.591], [1.277, 3.091, 19.669], [6.846, 9.0, 11.978], [1.646, 8.138, 16.575], [6.068, 9.305, 14.779], [5.045, 6.763, 13.872], [2.439, 1.611, 12.353], [9.734, 4.156, 17.707], [3.106, 8.63, 15.469], [9.892, 8.755, 12.148], [1.657, 5.521, 14.687], [6.188, 10.531, 16.194], [3.722, 6.176, 16.621], [7.795, 7.757, 16.493], [9.073, 9.717, 13.405], [2.765, 1.351, 17.701], [1.635, 3.082, 15.921], [5.666, 3.265, 15.571], [2.537, 4.666, 15.944], [0.691, 1.773, 12.811], [7.05, 1.414, 17.151], [9.68, 1.809, 15.414], [1.152, 9.322, 12.32], [2.869, 8.195, 18.219], [7.526, 8.827, 13.609]]}, "run_times": ["melt and quench of 2 cells with the learned potential PET-MAD, 64 runs (167 atoms): 2,090 to 6,713 s each on 4 vCPUs (AMD EPYC, Intel Xeon).", "r²SCAN relaxation, 127 runs (167 atoms): 114 to 1,337 s each on 16 vCPUs (AMD EPYC, Intel Xeon).", "HSE06 single point, 4 runs (167 atoms): 432 to 1,443 s each on 16 vCPUs (AMD EPYC, Intel Xeon)."]}